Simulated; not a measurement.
{"material": "amorphous SiO₂/largely crystalline HfO₂ with an oxide layer of 50% Bi and 50% Rb", "family": "dipole layers between amorphous silica and largely crystalline hafnia", "design": {"dopant": "Rb", "codopant": "Bi", "share": 50}, "added_cations_1e14_per_cm2": {"Bi": 3.63, "Rb": 3.63}, "method": "Learned potentials made this structure. NEP89 quenched the two films, and PET-MAD relaxed them, and then, with every mass set to 25 u, melted the middle of the stack at 5000 K, held it at 3200 K for 4.5 ps, cooled it to 1400 K in 9 ps and then to 100 K, and relaxed it. r²SCAN at 500 eV (PAW, Γ point, dipole correction) then relaxed it for up to 12 steps, towards 0.12 eV/Å. Atoms tagged 0 stayed where the potentials put them, and those tagged 2 moved as one body. The undoped stacks' and crystalline oxides' values were calculated beforehand in the DFT code, with the same PAW files. A threshold shift is the vacuum step of a blank, which is the same stack with a layer of HfO₂, less this stack's.", "check_against_measurements": "This method missed its check: for six elements, differences between mean shifts were 0.32 V off, where 0.25 was allowed and predicting no change gives 0.44. That supports a large change's direction, and not its size. The other quantities are unchecked. No measured shift was compared for Bi. No measured shift was compared for Rb.", "limits": "There is no silicon channel, gate metal or fixed charge, and the layer was put at the interface by hand. The potentials have no explicit long-range electrostatics. PET-MAD's energies favour large dipoles more than r²SCAN's do, so it probably exaggerates differences between layers. The slab's free faces can set its gap. The melt's height is fixed by an assumed volume for each oxide, which the added thickness mostly repeats.", "note": "This is one small glass. Its step scatters from glass to glass by 0.6 to 1.2 V, depending on the layer, so only the mean of many is a prediction. A state's shares are as the DFT code divides it among the atoms, and another division would give other shares.", "zero_of_the_shifts": "The blank only adds HfO₂ to HfO₂, which should shift nothing, yet its vacuum step lies 0.26 ± 0.05 V from that of the stack with no layer, for an unknown cause. So the zero of these shifts is unsure by about that much, and those from the blank were mostly more negative than the measured ones.", "threshold_shift_of_all_cells_V": {"mean": -1.422, "standard_error": 0.084, "cells": 125, "mean_from_the_stack_with_no_layer": -1.171}, "r2SCAN": {"vacuum_step_hafnia_less_silica_eV": 0.622, "slab_gap_eV": 2.994, "highest_filled_state_shares": {"Si": 0.0, "O": 0.79, "Hf": 0.04, "Rb": 0.0, "Bi": 0.17}, "lowest_empty_state_shares": {"Si": 0.33, "O": 0.66, "Hf": 0.0, "Rb": 0.01, "Bi": 0.0}, "threshold_shift_V": -2.597, "largest_force_left_eV_per_angstrom": 0.27, "dopants": {"Bi": {"effective_coordination_number": 4.43, "oxygen_bond_angstrom": 2.257, "share_of_its_oxygens_on_Si": 0.41, "share_of_its_oxygens_on_Hf": 0.59}, "Rb": {"effective_coordination_number": 7.05, "oxygen_bond_angstrom": 3.005, "share_of_its_oxygens_on_Si": 0.69, "share_of_its_oxygens_on_Hf": 0.31}}, "Si_O_Si_bridges": 44, "oxygens_on_one_Si": 8, "O_O_bonds": 0}, "structure_from_the_learned_potentials": {"cell_angstrom": [10.5, 10.5, 30.0], "elements": "Si Si O O O Si O Si Si O O Si O O Si O O O O O O Si O O Si Si Si Si O O O Si O O O O Si O Si O O O O O Si O O O Si O O Si O Si O O Si O O O Si O Si O O O O O Si O Si O O O O Hf O Hf O Hf O O Hf O Hf Hf O O Hf O O O Hf O Hf O Hf O O O Hf O Hf O Hf Hf O Hf O O O O O O O O O O O O Hf O O O O Hf Hf O O Hf O O O Hf Hf Hf O Hf O O Hf O O O Rb O Rb Rb O Bi O O Bi Rb Bi O O O O Bi", "tags": "0110110001000111101101101011110110011101111111001001001110100000110001002121111122221222211212122111112211122121112121212212121212222122211122111111111111111111", "positions_angstrom": [[5.265, 9.789, 6.489], [7.601, 5.74, 9.578], [1.839, 4.774, 13.773], [4.364, 3.748, 6.894], [8.666, 5.164, 10.679], [2.172, 5.135, 12.238], [2.082, 4.79, 7.545], [4.171, 7.804, 8.503], [0.012, 1.104, 7.216], [3.245, 9.395, 12.158], [4.382, 6.175, 8.222], [0.307, 8.926, 6.225], [2.952, 1.602, 7.699], [0.761, 2.425, 14.668], [9.084, 9.118, 11.457], [9.764, 4.758, 14.491], [7.108, 6.179, 13.184], [5.263, 8.869, 7.867], [9.831, 2.85, 11.215], [9.006, 0.218, 11.147], [6.665, 4.502, 9.015], [3.758, 7.918, 11.675], [1.802, 2.93, 9.429], [0.81, 10.486, 6.328], [1.467, 0.966, 14.335], [8.231, 9.89, 6.462], [10.358, 8.766, 14.217], [6.725, 7.217, 12.073], [3.222, 3.982, 11.787], [1.736, 0.982, 12.707], [0.596, 0.721, 8.714], [8.582, 1.794, 11.413], [2.792, 0.695, 15.17], [3.448, 6.298, 5.853], [4.139, 8.991, 5.563], [7.622, 8.625, 12.025], [2.969, 0.471, 11.826], [7.599, 2.152, 10.105], [2.056, 1.378, 9.032], [2.831, 6.644, 12.062], [9.33, 8.33, 10.048], [0.364, 10.283, 14.592], [6.69, 6.751, 10.477], [6.905, 3.763, 16.03], [10.073, 4.349, 10.619], [4.243, 1.464, 12.114], [1.498, 8.148, 5.434], [10.365, 4.466, 9.021], [0.724, 4.069, 14.75], [6.758, 9.815, 5.803], [2.825, 8.132, 7.644], [6.347, 3.142, 9.815], [8.307, 6.558, 8.314], [2.994, 7.885, 6.037], [3.989, 8.068, 10.066], [2.751, 0.536, 10.209], [4.509, 3.112, 12.285], [8.932, 0.849, 6.853], [10.189, 8.766, 12.573], [9.318, 9.075, 5.535], [3.603, 5.219, 7.114], [0.397, 2.699, 7.106], [4.455, 2.186, 7.501], [5.073, 0.924, 6.664], [5.67, 3.507, 11.214], [0.797, 5.073, 11.386], [5.297, 2.321, 8.9], [10.45, 8.149, 7.643], [1.056, 3.74, 8.214], [5.212, 7.808, 12.364], [9.045, 8.014, 8.472], [8.076, 9.159, 7.895], [2.116, 5.735, 24.507], [2.43, 8.851, 16.954], [9.111, 5.734, 24.503], [3.844, 10.362, 16.778], [5.754, 9.746, 20.796], [4.008, 3.206, 20.425], [2.47, 4.659, 20.864], [7.317, 0.714, 20.361], [9.105, 2.925, 24.562], [2.11, 0.484, 24.512], [0.362, 1.776, 24.14], [0.366, 0.522, 22.557], [9.135, 8.454, 19.432], [9.118, 9.614, 23.043], [9.116, 0.486, 24.514], [0.362, 3.249, 22.754], [3.864, 7.024, 24.139], [9.12, 1.765, 20.537], [1.802, 7.266, 20.768], [5.613, 8.174, 24.566], [7.258, 5.785, 20.306], [5.609, 0.484, 24.499], [3.608, 6.462, 20.458], [7.371, 0.517, 22.556], [2.114, 4.362, 23.035], [5.469, 4.522, 20.979], [3.828, 8.658, 19.596], [2.413, 1.89, 20.462], [0.464, 0.717, 20.303], [5.59, 6.98, 20.338], [9.109, 4.36, 23.037], [7.349, 5.771, 22.557], [1.924, 8.312, 18.746], [3.795, 0.124, 20.388], [5.308, 1.67, 20.451], [5.606, 4.364, 23.039], [2.116, 2.926, 24.563], [7.088, 4.495, 18.827], [2.114, 8.177, 24.565], [9.073, 4.553, 20.843], [1.977, 9.882, 20.923], [3.327, 0.539, 18.494], [7.368, 8.495, 22.754], [4.286, 3.594, 18.497], [5.609, 5.732, 24.517], [9.109, 7.004, 20.763], [3.851, 0.515, 22.551], [7.287, 1.81, 18.599], [5.614, 9.606, 23.036], [5.606, 2.924, 24.563], [1.112, 4.583, 16.238], [3.864, 8.491, 22.746], [0.374, 1.778, 18.516], [3.858, 1.775, 24.133], [0.349, 5.901, 20.392], [3.86, 3.239, 22.738], [0.123, 7.161, 18.628], [7.363, 7.024, 24.141], [0.366, 8.495, 22.744], [0.368, 5.772, 22.552], [7.356, 3.244, 22.744], [5.986, 2.917, 17.569], [0.366, 7.028, 24.135], [2.115, 9.612, 23.037], [3.868, 5.768, 22.555], [5.907, 8.513, 18.973], [0.573, 4.486, 18.996], [0.808, 7.506, 14.689], [7.359, 1.778, 24.135], [9.118, 8.174, 24.566], [5.248, 1.36, 16.586], [2.967, 6.446, 18.598], [6.133, 10.226, 10.128], [7.814, 1.906, 12.797], [3.553, 6.451, 15.87], [9.059, 0.448, 16.721], [5.262, 8.964, 17.141], [1.842, 3.216, 17.935], [7.529, 7.251, 18.76], [7.551, 9.766, 18.921], [9.9, 6.5, 15.931], [6.278, 10.461, 14.204], [9.04, 3.3, 19.013], [9.107, 9.826, 20.948], [5.076, 3.468, 13.723], [0.261, 9.677, 18.944], [9.01, 8.455, 15.068], [7.22, 3.984, 13.953]]}, "structure_after_r2SCAN": {"cell_angstrom": [10.5, 10.5, 30.0], "elements": "Si Si O O O Si O Si Si O O Si O O Si O O O O O O Si O O Si Si Si Si O O O Si O O O O Si O Si O O O O O Si O O O Si O O Si O Si O O Si O O O Si O Si O O O O O Si O Si O O O O Hf O Hf O Hf O O Hf O Hf Hf O O Hf O O O Hf O Hf O Hf O O O Hf O Hf O Hf Hf O Hf O O O O O O O O O O O O Hf O O O O Hf Hf O O Hf O O O Hf Hf Hf O Hf O O Hf O O O Rb O Rb Rb O Bi O O Bi Rb Bi O O O O Bi", "tags": "0110110001000111101101101011110110011101111111001001001110100000110001002121111122221222211212122111112211122121112121212212121212222122211122111111111111111111", "positions_angstrom": [[5.265, 9.789, 6.489], [7.577, 5.752, 9.564], [1.72, 4.964, 13.724], [4.364, 3.748, 6.894], [8.63, 5.193, 10.672], [2.101, 5.282, 12.199], [2.082, 4.79, 7.545], [4.171, 7.804, 8.503], [0.012, 1.104, 7.216], [3.227, 9.534, 12.162], [4.382, 6.175, 8.222], [0.307, 8.926, 6.225], [2.952, 1.602, 7.699], [0.532, 2.659, 14.43], [9.089, 9.185, 11.398], [9.521, 4.88, 13.973], [7.103, 6.39, 13.148], [5.263, 8.869, 7.867], [9.832, 2.887, 11.173], [9.042, 0.253, 10.979], [6.665, 4.502, 9.015], [3.699, 8.052, 11.657], [1.805, 2.929, 9.419], [0.81, 10.486, 6.328], [1.328, 1.273, 14.084], [8.231, 9.89, 6.462], [10.276, 9.012, 14.254], [6.686, 7.34, 11.979], [3.142, 4.144, 11.714], [1.545, 1.121, 12.45], [0.596, 0.721, 8.714], [8.613, 1.794, 11.401], [2.766, 1.256, 14.758], [3.448, 6.298, 5.853], [4.139, 8.991, 5.563], [7.579, 8.73, 11.878], [2.919, 0.609, 11.801], [7.564, 2.191, 10.15], [2.056, 1.378, 9.032], [2.757, 6.801, 12.055], [9.374, 8.316, 10.037], [0.376, 10.521, 14.498], [6.641, 6.779, 10.42], [7.061, 4.421, 15.714], [10.048, 4.394, 10.616], [4.132, 1.643, 12.144], [1.498, 8.148, 5.434], [10.365, 4.466, 9.021], [0.415, 4.309, 14.501], [6.758, 9.815, 5.803], [2.825, 8.132, 7.644], [6.317, 3.163, 9.838], [8.307, 6.558, 8.314], [2.994, 7.885, 6.037], [3.93, 8.136, 10.04], [2.83, 0.558, 10.163], [4.416, 3.295, 12.302], [8.932, 0.849, 6.853], [10.106, 8.887, 12.601], [9.318, 9.075, 5.535], [3.603, 5.219, 7.114], [0.397, 2.699, 7.106], [4.455, 2.186, 7.501], [5.073, 0.924, 6.664], [5.594, 3.567, 11.19], [0.751, 5.204, 11.314], [5.297, 2.321, 8.9], [10.45, 8.149, 7.643], [1.056, 3.74, 8.214], [5.178, 7.921, 12.285], [9.045, 8.014, 8.472], [8.076, 9.159, 7.895], [2.066, 6.505, 24.064], [2.551, 9.458, 16.398], [9.062, 6.505, 24.06], [3.894, 11.051, 16.308], [5.66, 10.506, 20.334], [4.002, 4.026, 19.953], [2.416, 5.479, 20.46], [7.226, 1.457, 19.922], [9.055, 3.695, 24.12], [2.061, 1.254, 24.07], [0.313, 2.546, 23.698], [0.317, 1.293, 22.114], [9.084, 9.113, 18.918], [9.069, 10.384, 22.6], [9.067, 1.256, 24.072], [0.312, 4.019, 22.312], [3.814, 7.794, 23.696], [9.018, 2.503, 20.146], [1.654, 8.047, 20.18], [5.564, 8.944, 24.123], [7.202, 6.496, 19.858], [5.56, 1.254, 24.056], [3.537, 7.299, 20.076], [7.322, 1.287, 22.114], [2.065, 5.132, 22.593], [5.456, 5.298, 20.54], [3.723, 9.397, 19.119], [2.411, 2.727, 19.854], [0.271, 1.249, 19.903], [5.543, 7.734, 19.911], [9.06, 5.13, 22.594], [7.3, 6.541, 22.114], [1.915, 8.875, 18.108], [3.72, 0.902, 19.906], [5.254, 2.446, 19.992], [5.557, 5.134, 22.597], [2.066, 3.697, 24.121], [7.044, 5.17, 18.425], [2.064, 8.947, 24.122], [9.02, 5.285, 20.398], [1.943, 10.719, 20.527], [3.267, 1.246, 17.98], [7.319, 9.265, 22.311], [4.257, 4.32, 18.018], [5.559, 6.502, 24.075], [9.111, 7.715, 20.251], [3.802, 1.285, 22.109], [7.248, 2.497, 18.172], [5.565, 10.376, 22.593], [5.557, 3.695, 24.121], [0.564, 4.86, 16.025], [3.815, 9.261, 22.303], [0.214, 2.279, 18.131], [3.809, 2.545, 23.69], [0.348, 6.523, 19.963], [3.811, 4.009, 22.296], [0.008, 7.666, 17.933], [7.313, 7.794, 23.698], [0.317, 9.265, 22.301], [0.319, 6.542, 22.109], [7.307, 4.015, 22.302], [5.961, 3.6, 17.146], [0.317, 7.798, 23.692], [2.066, 10.383, 22.595], [3.818, 6.538, 22.112], [5.867, 9.23, 18.548], [0.597, 4.984, 18.716], [0.641, 7.73, 14.796], [7.31, 2.548, 23.692], [9.069, 8.945, 24.124], [5.295, 2.023, 16.159], [2.984, 7.098, 18.177], [6.004, 10.337, 10.203], [7.942, 1.806, 12.824], [3.453, 6.757, 15.487], [8.886, 1.248, 16.17], [5.309, 9.659, 16.698], [1.806, 3.579, 17.667], [7.462, 7.929, 18.275], [7.516, 10.458, 18.523], [9.676, 6.761, 16.028], [6.559, 10.181, 14.211], [9.02, 3.982, 18.587], [9.116, 10.53, 20.462], [4.97, 3.828, 13.672], [0.277, 10.192, 18.499], [8.915, 8.877, 15.114], [7.282, 4.241, 13.662]]}, "run_times": ["melt and quench of 2 cells with the learned potential PET-MAD, 64 runs (160 atoms): 1,852 to 6,949 s each on 4 vCPUs (AMD EPYC, Intel Xeon).", "r²SCAN relaxation, 125 runs (160 atoms): 99 to 931 s each on 16 vCPUs (AMD EPYC, Intel Xeon).", "HSE06 single point, 3 runs (160 atoms): 389 to 431 s each on 16 vCPUs (AMD EPYC)."]}